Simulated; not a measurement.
{"formula": "CaSO3", "space_group": "P2_1/m", "property": "band gap", "method": {"name": "HSE06, without phonons or spin–orbit coupling, but for the values that name the coupling", "program": "dft", "known_error": "In our tests on crystals other than halides to which it gave 4 to 6 eV, HSE06 missed 14 measured band gaps by 0.4 eV on average, nearly always too narrow, and 28 edges of absorption by as much, either way."}, "notes": ["HSE06's band edges were sought on its k-mesh, at points where the ground state's bands lie at or near their edges, and where its own levels pointed to a narrower gap. So a place that symmetry doesn't fix is usually taken from those bands, and is only rough.", "Coordinates of k are in the reciprocal axes of the conventional cell."], "structure": {"cell": {"a": 4.257, "b": 5.115, "c": 5.99, "beta": 105.99}, "sites": [["Ca", "2e", 0.1559, 0.25, 0.2827], ["S", "2e", 0.4247, 0.25, 0.8324], ["O", "2e", 0.7983, 0.25, 0.8818], ["O", "4f", 0.3139, 0.015, 0.6705]], "relaxed_in": "r²SCAN", "starting_structure": "a calculated one from the Open Quantum Materials Database"}, "values": {"band_gap_eV": 5.81, "gap_type": "direct", "valence_top_at": "near k = (0.5, 0.3, −0.5)", "conduction_bottom_at": "near k = (0.5, 0.3, −0.5)", "least_direct_gap_eV": 5.81, "band_gap_with_spin_orbit_eV": 5.81}, "ground_state": {"method": "r²SCAN", "program": "dft", "energy_above_hull_meV_per_atom": 101, "band_gap_eV": 4.73, "magnetic_order": "none"}, "notes_on_the_results": {"notes": ["Spin–orbit coupling doesn't change the gap in r²SCAN on this structure, and so is taken not to change HSE06's.", "The remaining notes are on the crystal's structure and ground state.", "Another structure of this formula, one built by analogy with a form of CaSeO₃, in space group P2_1/c, lies 17 meV per atom below the crystal."]}, "run_times": {"this_property": ["HSE06 single point with band energies (10 atoms, 40 k-points, bands at 7 k-points): 9 s on 16 vCPUs (AMD EPYC).", "r²SCAN+SOC single point with band energies (10 atoms, 72 k-points, with a search for the band edges over many further k-points): 7 s on 16 vCPUs (AMD EPYC).", "Together these used 4.3 vCPU-minutes.", "Of these, the runs added for a study of the band edges with spin–orbit coupling (methods run: r²SCAN+SOC) used 1.9 vCPU-minutes.", "A calculation may also rest on runs that weren't added for it."]}}